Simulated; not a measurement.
{"formula": "La2YRhO6", "space_group": "P2_1/c", "property": "point defect", "of": {"defect": "Rh vacancy"}, "method": {"name": "r²SCAN supercell at one k-point, searched from several starting structures in PBEsol, corrected for its size, and set against HSE06's band edges", "program": "VASP 6.6.1, with our DFT code for the band edges and the permittivity, and pydefect 0.10.1 for the correction", "known_error": "This sort of defect wasn't checked systematically, but donors' levels deeper than 0.1 eV were 0.4 eV from measured ones on average, and anion vacancies' 0.6 eV, and localised holes were up to 0.8 eV too deep; formation energies were 0.5 eV off for Schottky and Frenkel pairs, nearly all in halides, and a like calculation of neutral oxygen vacancies was 0.8 eV off."}, "notes": ["Charges from +1 to −3 were calculated, in a supercell of 80 atoms whose images lie 11.4 Å apart. There, at one mean-value k-point, away from Γ, VASP relaxed 33 defect structures with PBEsol, and then, with r²SCAN, the best at each charge that the defect held. A relaxation stops, often at its first step in the second functional, once it is predicted to gain under 4 meV more in the first or 8 meV in the second, and that gain is counted. One that runs out of steps may have up to 50 meV left. The size correction (after Kumagai and Oba) uses a static permittivity of 21 to 23 by axis.", "At a charge of −1 or above, the vacancy's holes can bond the anions around it in many ways. So further starting structures brought those anions together, or moved one towards the empty site. The most promising new structures, if any, were also relaxed in r²SCAN, and count where it finds them clearly lower. A still lower one isn't ruled out.", "In such a compound of Rh, HSE06's gap may be too wide as well as too narrow, and the levels' depths err with it. The edges' error also passes into the formation energies of charged states, and of those with a shallow or localised carrier.", "The remaining notes are on the crystal's structure and ground state.", "In our tests on compounds of Rh, Ir, Pd, Pt or Au with oxygen or a halogen, the gap in r²SCAN was typically 30 to 50% narrower than HSE06's, which may itself be too wide."], "caution": "Some of these results are doubtful; see the notes after them.", "structure": {"cell": {"a": 5.712, "b": 5.904, "c": 9.88, "beta": 124.25}, "sites": [["La", "4e", 0.2673, 0.0536, 0.7509], ["Y", "2a", 0, 0, 0], ["Rh", "2d", 0.5, 0, 0.5], ["O", "4e", 0.1536, 0.0382, 0.2612], ["O", "4e", 0.2649, 0.6949, 0.0554], ["O", "4e", 0.3678, 0.2098, 0.0563]], "relaxed_in": "r²SCAN", "starting_structure": "a calculated one from the Alexandria database"}, "values": {"host_band_gap_eV": 3.63, "stable_charges": [-1, -2, -3], "further_charges_may_be_stable": true, "transition_levels": [{"charges": "-1/-2", "above_valence_band_eV": null, "below_conduction_band_eV": null}, {"charges": "-2/-3", "above_valence_band_eV": 0.87, "below_conduction_band_eV": 2.76, "kind": "hole localised at the defect"}], "formation_energy_with_fermi_level_at_valence_band_top_eV": {"-1": null, "-2": 5.15, "-3": 6.01}, "formation_energy_with_fermi_level_in_mid_gap_eV": 0.57, "growth_for_these_energies": {"favours_the_defect": "most", "chemical_potentials_from_elements_at_0_K_eV": {"Rh": -1.09}, "in_equilibrium_with": ["the phases into which the crystal would decompose, in its place", "O₂ gas at 1000 K and 1 bar", "solid La₂O₃ from the Materials Project", "solid LaRhO₃ from the Materials Project"]}, "opposite_growth": {"chemical_potentials_from_elements_at_0_K_eV": {"Rh": 0.0}, "in_equilibrium_with": ["the phases into which the crystal would decompose, in its place", "elemental Rh"], "adds_to_formation_energy_eV": 1.09}, "unpaired_electrons": {"-2": 1, "-3": 0}, "capture_of_a_carrier": {"charge_before": -2, "captures": "electron", "zero_phonon_line_eV": 2.76, "relaxation_energy_eV": 0.67, "mean_phonon_energy_meV": 71, "huang_rhys_factor": 9.5, "classical_barrier_to_nonradiative_capture_eV": 1.63, "emission_peak_if_radiative_eV": 2.09, "emission_width_at_300_K_eV": 0.55}}, "ground_state": {"method": "r²SCAN", "program": "our DFT code", "energy_above_hull_meV_per_atom": 32, "magnetic_order": "none"}, "notes_on_the_results": {"notes": ["Aligned by the mean electrostatic potential, HSE06's valence-band top lies 0.99 eV below r²SCAN's, and its conduction-band bottom 0.57 eV above r²SCAN's, whose gap is 2.07 eV with the supercell's settings. Unless it is said below, a deep level stays put while those edges move, so its depth changes by that edge's shift.", "The level (−1/−2) isn't given: a further hole may well be held like the one before it, but this method can't show how deeply. At the level (−2/−3) the hole is localised on a single Rh (one with 6 O neighbours). Its energy is taken from the orbital that it empties, in the distorted cell with that orbital filled, since r²SCAN would spread it out, and moves with the valence-band top from r²SCAN to HSE06. It isn't known whether the defect can turn positive.", "At a charge of −3, its 6 nearest O (at first 2.07 Å away) move about 0.2 Å outwards. At a charge of −2 the defect has the localised hole. 70% of its orbital is on one Rh. The Rh's 6 bonds to O, of 2.07 Å, shorten by between 0.02 and 0.07 Å.", "These energies put the crystal 32 meV per atom above its competing phases of other formulas, so it is taken as level with them, which narrows the chemical potentials' range or fixes them.", "At a charge of −2 the defect can capture an electron from the conduction-band bottom, which frees 2.76 eV. The atoms then move, by 2.5 amu^½ Å in mass-weighted distance, and give 0.67 eV to phonons, so the emission peaks at 2.09 eV. Of that relaxation, 0.25 eV is the correction for the cell's size, mostly for the ions' polarisation beyond it. The motion and its forces are only those within the cell. By the forces that set off that motion, the phonons' mean energy is 71 meV, and so the Huang–Rhys factor is 9.5. That makes the band 0.51 eV wide at half its height in the cold, and 0.55 eV at 300 K. The two states' parabolas cross 1.6 eV up, which is the classical barrier to capture without light. Any error in HSE06's gap passes into these energies. Stiff modes rule the phonons' mean energy, so the Huang–Rhys factor is a lower bound. The electron is taken from its band's edge, though by this method it first traps itself in this crystal, by 0.75 eV, which would lower the zero-phonon line by as much. In our tests in GaN, this method's emission peaks were 0.15 to 0.9 eV too low.", "By this method a hole also traps itself in the perfect crystal, by 0.46 eV, so no more than the rest of its depth binds it to the defect. Whether a charge more positive than −1 is stable isn't known, since that turns on an energy that this method can't give.", "These numbers aren't settled, and are only for information. With the Fermi level at the valence-band top, the formation energy came out at 6.12 eV at a charge of +1, 4.82 eV or less at 0 and 4.93 eV or less at −1. A bound isn't a run's energy, but that of the next charge with a weakly bound carrier added.", "O₂ is taken as no richer than at 1000 K and 1 bar, and all else is at 0 K. With the Fermi level less than 1.62 eV below the conduction-band bottom its energy is below zero, so it would form until it had pushed the Fermi level back."]}, "run_times": {"this_property": ["Our DFT code, r²SCAN single point (20 atoms, 36 k-points): 19 s on 4 vCPUs (Intel Xeon).", "Our DFT code, HSE06 single point with band energies (20 atoms, 36 k-points, bands at 6 k-points): 3.5 min on 16 vCPUs (Intel Xeon).", "Our DFT code, r²SCAN single point with band energies (20 atoms, 80 k-points, bands at 4 k-points): 24 s on 4 vCPUs (Intel Xeon).", "Our DFT code, r²SCAN DFPT Γ-point phonons, permittivity and Born charges with their ground state (20 atoms, 60 k-points, further k-points of its own for the field's response): 96 s on 16 vCPUs (Intel Xeon).", "pydefect, finite-size charge corrections, 38 runs: 1 to 4 s each on 4 vCPUs, summing to 86 s.", "Its runs, timed or not, include those on the perfect crystal, and any on an element, but not those behind its hull of competing phases."]}}